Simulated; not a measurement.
{"formula": "In2O3", "space_group": "Ia-3", "property": "relaxed structure and ground state", "method": {"name": "r²SCAN+D3", "program": "dft", "in_general": "The crystal is relaxed with density functional theory in a plane-wave PAW code, using r²SCAN+D3, with spin. That is r²SCAN, a meta-GGA functional, with the D3(BJ) correction for dispersion forces. DFT starts from a learned potential's guess (PET-MAD or PET-OMat) where that lies near the starting structure, and from the starting structure too where the guess goes far. A few collinear magnetic orders are tried wherever a moment survives, and the relaxation keeps the starting symmetry unless such an order lowers it. All this is at 0 K, for perfectly ordered crystals, without zero-point energy, spin–orbit coupling or a Hubbard U. D3 adds an attraction between pairs of atoms, whose strength goes by their elements and their numbers of neighbours. It is used with Becke–Johnson damping and without its three-body term. D4 has one, but its pair terms differ too, since they depend on charges and have other fitted numbers. In the binding between layers, chains or molecules, that difference outweighed the triples in about half of 38 crystals that we compared. For some elements the pairs' strength can change abruptly with the number of neighbours, which put steps of up to 75 meV per atom in the energies of their measured crystals as we scaled the cells. Such steps turned up with Cr, Mn, Fe, Co, Ni, Ge, Mo, Tc, Ru, Pd, In, Sn, W, Re, Tl and Pb, though seldom with some of them."}, "notes": ["The dispersion term of r²SCAN+D3 can change abruptly with an atom's number of neighbours. As we scaled measured crystals' cells, this put steps of up to 5 meV per atom in the energies of some with In. We didn't check this crystal or its elements' references for such a step. One could make its cell and energy wrong."], "values": {"volume_Å3_per_atom": 13.0, "density_g_per_cm3": 7.09, "formation_energy_eV_per_atom": -1.889, "band_gap_eV": 1.7, "least_direct_gap_eV": 1.7, "magnetic_order": "none"}, "structure": {"cell": {"a": 10.132}, "sites": [["In", "8a", 0, 0, 0], ["In", "24d", 0.2839, 0, 0.25], ["O", "48e", 0.0954, 0.1404, 0.6319]], "relaxed_in": "r²SCAN+D3", "starting_structure": "a measured one from the Crystallography Open Database", "before_relaxation": {"space_group": "Ia-3", "cell": {"a": 10.117}, "sites": [["In", "8a", 0, 0, 0], ["In", "24d", 0.2837, 0, 0.25], ["O", "48e", 0.0942, 0.1412, 0.6296]]}}, "measured": ["Measured at an unlisted temperature: a = 10.117 Å (Marezio, Acta Crystallographica, 1966; COD 2310009). The relaxed volume is 0.5% larger. In the measured cell, the relaxed fractional coordinates put every atom within 0.03 Å of its measured place."], "notes_on_the_results": {"notes": ["Relaxed In₂O₃: space group Ia-3, 40 atoms in the primitive cell, 13.00 Å³ per atom, 7.09 g/cm³", "Neighbours: In1 has 6 O at 2.18 Å [InO₆ octahedron, angles 81 to 99°]. In2 has 6 O (2 at 2.13, 2 at 2.20 and 2 at 2.23 Å). O has 4 In at 2.13 to 2.23 Å. The shortest In–In distance is 3.35 Å.", "Formation energy: −1.889 eV per atom, from fcc In (space group Fm-3m, not its usual form) and O₂ molecules.", "Magnetism: no moments survive from a start with parallel spins.", "Band gap (r²SCAN+D3): 1.70 eV, direct, at Γ."]}, "run_times": {"this_calculation": ["The learned potential PET-MAD, first guess at the structure, which DFT may not use (40 atoms): 16 s on 4 vCPUs (Intel Xeon).", "r²SCAN+D3 single point (40 atoms, 3×3×3 k-mesh, spin-polarised): 42 s on 4 vCPUs (AMD EPYC).", "r²SCAN+D3 single point (40 atoms, 5×5×5 k-mesh): 6 s on 16 vCPUs (AMD EPYC).", "r²SCAN+D3 relaxation (40 atoms, 3×3×3 k-mesh, 4 steps): 27 s on 16 vCPUs (Intel Xeon).", "r²SCAN+D3 single point with band energies (40 atoms, 3×3×3 k-mesh, bands at 25 k-points): 28 s on 16 vCPUs (Intel Xeon).", "r²SCAN+D3 single point with band energies (40 atoms, 3×3×3 k-mesh, bands at 2 k-points): 10 s on 4 vCPUs (AMD EPYC).", "s-dftd3, D3 dispersion energies at several volumes (40 atoms): 1 s on 4 vCPUs (AMD EPYC).", "Together these used 21 vCPU-minutes."]}}